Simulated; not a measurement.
{"formula": "La6PtAu5", "space_group": "Immm", "property": "Bader charges", "method": {"name": "r²SCAN, with Bader's analysis of the density", "program": "our DFT code", "known_error": "In our tests on over 100 crystals, our DFT code's and VASP's mean charges of an element differed by 0.01 e in the median, and by about 0.3 e at most, in perchlorates, where our DFT code's match a calculation with all the electrons."}, "notes": ["A Bader charge is not an oxidation state: in a salt it's usually smaller, and in an alloy it also counts how the atoms share the space.", "Our own script averages the atoms' charges, and gives any maximum of the density on a bond between two like atoms of a non-metal or metalloid to those atoms.", "Electrons between the atoms, as in an electride, count as an atom's unless the density has a maximum there.", "The values leave out spin–orbit coupling."], "structure": {"cell": {"a": 5.275, "b": 7.521, "c": 15.961}, "sites": [["La", "4g", 0, 0.2398, 0], ["La", "8l", 0, 0.2562, 0.3389], ["Pt", "2b", 0, 0.5, 0.5], ["Au", "2c", 0.5, 0.5, 0], ["Au", "4i", 0, 0, 0.1809], ["Au", "4j", 0.5, 0, 0.3339]], "relaxed_in": "r²SCAN", "starting_structure": "a calculated one from the Alexandria database"}, "values": {"mean_charges_e": {"La": 1.49, "Pt": -1.82, "Au": -1.43}, "mean_basin_volumes_Å3": {"La": 22.3, "Pt": 30.9, "Au": 30.3}}, "ground_state": {"method": "r²SCAN", "program": "our DFT code", "energy_above_hull_meV_per_atom": 75, "magnetic_order": "none"}, "run_times": {"this_property": ["Our DFT code, r²SCAN single point with Bader charges (12 atoms, 320 k-points): 11 s on 16 vCPUs (AMD EPYC)."]}}